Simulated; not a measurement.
{"formula": "Mg3HfNi4", "space_group": "P4/mmm", "property": "magnetic ground state among collinear orders", "method": {"name": "r²SCAN", "program": "dft", "known_error": "On metals of V to Ni other than oxides and halides in our tests, it told rightly whether a magnet has a net moment or is an antiferromagnet in 82 of 96, made strong magnets' net moments 14% too large on average, and gave moments to 13 of 22 that have no magnetic order. Its competing phases and elements may have used any of our builds. Put on one zero, their energies agreed within 0.13 meV per atom in nine of ten, but about one magnetic run in fifty ended in another state."}, "notes": ["The moments are spins alone, and a site's is that within a sphere whose radius is about 0.4 of its atom's shortest bond.", "A label such as Ni1 counts that element's sites, in the structure's order.", "The values with spin–orbit coupling rest on a further run, with no atom moved and the spins started along c. All the others leave it out.", "Plain r²SCAN's moments in the antiferromagnetic metals that we tested were about right where the measured ones are large, but 1 to 2 μB too high where those are about 2 μB or less. Plain r²SCAN also gives moments, small or large, to many metals that have no magnetic order."], "caution": "Some of these results are doubtful; see the notes after them.", "structure": {"cell": {"a": 3.1, "c": 12.085}, "sites": [["Mg", "1a", 0, 0, 0], ["Mg", "2g", 0, 0, 0.2443], ["Hf", "1b", 0, 0, 0.5], ["Ni", "2h", 0.5, 0.5, 0.1217], ["Ni", "2h", 0.5, 0.5, 0.378]], "relaxed_in": "r²SCAN", "starting_structure": "a calculated one from the Alexandria database"}, "values": {"magnetic_order": "antiferromagnetic", "kind_of_order_is_decided_in_this_method": true, "net_moment_μB_per_formula_unit": 0.0, "site_moments_μB": {"Ni1": [0.4, -0.4], "Ni2": [0.1, -0.1]}, "with_spin_orbit": {"sizes_of_spin_moments_μB": {"Ni": {"from": 0.1, "to": 0.38}}}, "without_it_on_the_same_k_points": {"sizes_of_spin_moments_μB": {"Ni": {"from": 0.1, "to": 0.39}}}, "list_of_orders": [{"order": "parallel spins", "energy_meV_per_magnetic_atom": 0}, {"order": "the ground state's order (spins opposed in none of the Ni1–Ni1 pairs at 2.92 Å, none at 3.11 Å and all at 9.07 Å)", "energy_meV_per_magnetic_atom": 0.8}, {"order": "spins opposed in none of the Ni1–Ni1 pairs at 2.92 Å, half at 3.11 Å and all at 9.07 Å (0.3 μB on Ni)", "energy_meV_per_magnetic_atom": 11.9}, {"order": "spins opposed in all of the Ni1–Ni1 pairs at 2.92 Å, none at 3.11 Å and none at 9.07 Å (0.3 μB on Ni)", "energy_meV_per_magnetic_atom": 13.9}]}, "ground_state": {"method": "r²SCAN", "program": "dft", "energy_above_hull_meV_per_atom": 108}, "notes_on_the_results": {"notes": ["By their coarse meshes of k-points, the list's energies can be several meV off.", "Spins are parallel out to 8.77 Å, and opposed in all of the Ni1–Ni1 pairs at 9.14 Å and in none at 9.25 Å. The spins form (001) layers 2.9 to 9.1 Å apart, two up and two down. DFT often gives a metal weak moments that the real one lacks, so this one's may not be real.", "This is the lowest state found from 14 collinear starts. The list's distances and energies, per magnetic atom, are from rougher runs with fewer k-points, on the structure relaxed from parallel spins. With the two compared states relaxed and with the full k-points, this state lies 4.7 meV per magnetic atom below parallel spins. The list leaves out further states, from +15.0 up. The atoms that count as magnetic here are half of the Ni."]}}